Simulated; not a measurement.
{"formula": "BaGa2ZrCl8", "space_group": "P2/m", "property": "band gap", "method": {"name": "HSE06, without phonons or spin–orbit coupling, but for the values that name the coupling", "program": "dft", "known_error": "In our tests on 31 oxides and halides of Zn, Cd, Ga, In, Ge, Sn or Sb, HSE06's gap was nearly always narrower than the measured one, by 0.55 eV on average."}, "notes": ["Coordinates of k are in the reciprocal axes of the conventional cell."], "caution": "The crystal's structure or ground state is in some doubt; see the notes after the results.", "structure": {"cell": {"a": 7.25, "b": 8.789, "c": 5.829, "beta": 110.02}, "sites": [["Ba", "1a", 0, 0, 0], ["Ga", "2l", 0.5, 0.2439, 0.5], ["Zr", "1b", 0, 0.5, 0], ["Cl", "2m", 0.263, 0, 0.538], ["Cl", "2n", 0.1998, 0.5, 0.4303], ["Cl", "4o", 0.2241, 0.2951, 0.9508]], "relaxed_in": "r²SCAN+rVV10", "starting_structure": "a calculated one from the Alexandria database"}, "values": {"band_gap_eV": 2.9, "gap_type": "indirect", "valence_top_at": "zone-boundary point k = (0.5, 0.5, 0)", "conduction_bottom_at": "zone-boundary point k = (0, 0, 0.5)", "least_direct_gap_eV": 3.0, "least_direct_gap_at": "Γ", "band_gap_with_spin_orbit_eV": 2.9}, "ground_state": {"method": "r²SCAN+rVV10", "program": "dft", "energy_above_hull_meV_per_atom": 119, "band_gap_eV": 2.27, "magnetic_order": "none"}, "notes_on_the_results": {"notes": ["Spin–orbit coupling doesn't change the gap in r²SCAN on this structure, and so is taken not to change HSE06's.", "The remaining notes are on the crystal's structure and ground state.", "The crystal's relaxation moved far from the starting structure."]}, "run_times": {"this_property": ["HSE06 single point with band energies (12 atoms, 36 k-points, bands at 7 k-points): 9 s on 16 vCPUs (AMD EPYC).", "r²SCAN single point, 2 runs (12 atoms): 7 s (36 k-points) and 16 s (120 k-points) on 4 vCPUs (AMD EPYC).", "r²SCAN single point with band energies (12 atoms, 36 k-points, bands at 78 k-points): 5 s on 16 vCPUs (AMD EPYC).", "r²SCAN single point with band energies, 2 runs (12 atoms, 36 k-points): 8 s (bands at 35 k-points) and 9 s (bands at 10 k-points) on 4 vCPUs (AMD EPYC).", "r²SCAN+SOC single point with band energies (12 atoms, 36 k-points, with a search for the band edges over many further k-points): 8 s on 16 vCPUs (AMD EPYC).", "Together these used 8.5 vCPU-minutes.", "Of these, the runs added for a study of the band edges with spin–orbit coupling (methods run: r²SCAN, r²SCAN+SOC) used 6.1 vCPU-minutes.", "A calculation may also rest on runs that weren't added for it."]}}